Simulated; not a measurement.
{"formula": "Cs4Rb2ZnCoO5", "space_group": "Cm", "property": "magnetic ground state among collinear orders", "method": {"name": "r²SCAN+U (U = 2.3 eV on Co)", "program": "dft", "known_error": "On oxides and halides with a U in our tests, it told rightly whether a magnet has a net moment or is an antiferromagnet in 158 of 184, missed measured ordered moments by 0.3 μB on average, and gave an order to 10 of 11 that really have none. Its competing phases and elements may have used any of our builds. Put on one zero, their energies agreed within 0.13 meV per atom in nine of ten, but about one magnetic run in fifty ended in another state."}, "notes": ["The moments are spins alone, and a site's is that within a sphere whose radius is about 0.4 of its atom's shortest bond.", "A label such as O1 counts that element's sites, in the structure's order.", "In our tests on oxides, the gap in r²SCAN with a U missed measured ones by 0.5 eV on average, and was about as often too wide as too narrow."], "caution": "Some of these results are doubtful; see the notes after them.", "values": {"magnetic_order": "antiferromagnetic", "kind_of_order_is_decided_in_this_method": false, "net_moment_μB_per_formula_unit": 0.0, "site_moments_μB": {"Co": [2.35, -2.35], "O1": [0.07, -0.07], "O2": [0.16, -0.16]}, "list_of_orders": [{"order": "the ground state's order (spins opposed in 2/3 of the Co–Co pairs at 7.11 Å and all at 7.22 Å)", "energy_meV_per_magnetic_atom": -0.5}, {"order": "spins opposed in 1/3 of the Co–Co pairs at 7.11 Å and all at 7.22 Å", "energy_meV_per_magnetic_atom": -0.4}, {"order": "spins opposed in all of the Co–Co pairs at 7.11 Å and none at 7.22 Å", "energy_meV_per_magnetic_atom": -0.3}, {"order": "spins opposed in 1/3 of the Co–Co pairs at 7.11 Å and none at 7.22 Å", "energy_meV_per_magnetic_atom": -0.3}, {"order": "parallel spins", "energy_meV_per_magnetic_atom": 0}]}, "structure": {"cell": {"a": 7.215, "b": 12.256, "c": 7.108, "beta": 93.32}, "sites": [["Cs", "2a", 0, 0, 0], ["Cs", "2a", 0.3246, 0, 0.6215], ["Cs", "4b", 0.1676, 0.262, 0.3183], ["Rb", "4b", 0.1647, 0.2788, 0.8156], ["Zn", "2a", 0.8559, 0, 0.5098], ["Co", "2a", 0.4638, 0, 0.1144], ["O", "2a", 0.6566, 0, 0.3194], ["O", "4b", 0.3785, 0.1326, 0.0313], ["O", "4b", 0.455, 0.3673, 0.6039]], "relaxed_in": "r²SCAN+U (U = 2.3 eV on Co)", "starting_structure": "a calculated one from the Open Quantum Materials Database"}, "ground_state": {"method": "r²SCAN+U", "program": "dft", "energy_above_hull_meV_per_atom": 0}, "notes_on_the_results": {"notes": ["By their coarse meshes of k-points, the list's energies can be several meV off.", "The crystal's relaxation moved far from the starting structure.", "The magnetic order is undecided, since the lowest states are too close to rank with confidence. One of them has a net moment of 3.0 μB per formula unit, and the values are for another. Spins are opposed in 2/3 of the Co–Co pairs at 7.11 Å and in all at 7.22 Å. The spins form alternating (1 1 −1) layers, 4.8 Å apart. With its spins parallel, the net moment is 3.00 μB per formula unit, which counts the spin outside the spheres too. The spins lie 7.1 Å or more apart and hardly couple, so they would be paramagnetic at all but the lowest temperatures.", "This is the lowest state found from seven collinear starts. The list's distances and energies, per Co, are from rougher runs with fewer k-points, on the structure relaxed from parallel spins. With the full k-points, and relaxed only where that promised a gain, this state lies 0.5 meV per Co below parallel spins. Relaxing this order promised next to no gain, so its structure is the one to which the parallel start relaxed. The gap depends on the order: in r²SCAN+U and on the same k-points, another state, with a net moment of 3.0 μB per formula unit, has a gap that is 0.08 eV narrower. The list leaves out further states, from −0.1 up.", "The electrons with a U may settle in several states, and this is the lowest that a search found in this cell."]}}